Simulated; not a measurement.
{"material": "amorphous C₅₀Si₅₀ at 2.617 g/cm³", "family": "covalent amorphous films", "design": {"base": "C", "second": "Si", "second_percent": 50, "third": null, "third_percent": 0, "fourth": null, "fourth_percent": 0, "packing": 101}, "nominal_atomic_percent": {"C": 50.0, "Si": 50.0}, "method": "One cell of this glass, which learned potentials quenched from the melt and DFT then relaxed. One cell's values scatter about the glass's. Springs hindered gas molecules from forming while it was hot, and where there is Si they also hinder any O from bonding to C or H. The density is an input. So fast a quench leaves far more dangling bonds than a real film has, and the composition may really crystallise or unmix. VASP then calculated the cells in r²SCAN+rVV10 at one k-point, without spin. A cell counts as relaxed if no force is over 0.15 eV/Å. A learned potential proposes how the ions follow a strain or a field, and directions in which it slides are pinned. That can leave one cell's modulus a fifth too high. The moduli are Voigt's averages, an upper bound. Neighbours are counted within 0.4 Å of the sum of their covalent radii but not across four-membered rings, and their means are over the atoms other than hydrogen. The mean bond length averages each kind of bond's median, and leaves out bonds to hydrogen. The formation energy is from the elements' crystals and molecules, whose runs had their own cutoff and k-meshes, with no correction. The electrons' responses are plain r²SCAN's. The spectrum is of independent electrons on a finer mesh, with the empty bands raised by HSE06's shift. The index is at 633 nm, from ε∞ in a finite field, with that spectrum's dispersion. A defect's absorption can pull a cell's index below √ε∞.", "check_against_measurements": {"summary": "Against measurements on deposited films, at their measured densities, this method's mean error, and its root-mean-square error in a change, were: Young's modulus 15% high and 31% (9 cases, and 4 with no value); index 31% high and 76% (10 cases, and 7 with no value); dielectric constant κ 4% low and 23% (13 cases, and 1 with no value). Over amorphous materials of all sorts, they were 1% high and 2% for 50 bond lengths, and 1% high and 13% for 53 coordination numbers. The index did no better than predicting no change. No formation energy or thermal conductivity was compared.", "properties": {"Young's modulus": {"bar": "missed, with an error in a change of 31%, against a bar of 22% and 143% for predicting no change", "least_change_taken_as_resolved": "37%"}, "dielectric constant κ": {"bar": "missed, with an error in a change of 23%, against a bar of 15% and 40% for predicting no change", "least_change_taken_as_resolved": "27%"}, "mean bond length": {"bar": "missed, with an error in a change of 2.7% among films, against a bar of 2% and 22% for predicting no change", "least_change_taken_as_resolved": "4%"}, "mean coordination number": {"bar": "missed, with an error in a change of 13% (15% among films), against a bar of 10% and 69% for predicting no change", "least_change_taken_as_resolved": "17%"}}, "failed": {"refractive index": "an error in a change of 76%, against a bar of 3.5% and 18% for predicting no change"}}, "atoms_in_the_cell": {"C": 50, "Si": 50}, "density_g_per_cm3": 2.617, "youngs_modulus_gpa": 263.994, "mean_coordination": 3.9, "mean_bond_length_angstrom": 1.953, "formation_energy_ev_per_atom": 0.174, "pressure_gpa": -15.182, "bulk_modulus_gpa": 112.919, "shear_modulus_gpa": 118.879, "failures": [], "structure_from_the_learned_potential": {"cubic_cell_side_angstrom": 10.835, "positions_angstrom": {"C": [[0.735, 5.379, 8.566], [2.96, 1.267, 3.003], [3.622, 4.181, 3.879], [7.277, 7.886, 4.167], [9.381, 4.651, 10.481], [6.949, 2.725, 0.206], [8.161, 10.795, 3.699], [3.561, 5.944, 1.2], [6.818, 6.588, 7.155], [0.508, 3.395, 4.24], [0.5, 4.035, 8.411], [0.144, 0.665, 2.283], [2.461, 8.951, 9.346], [5.56, 8.346, 1.435], [8.098, 4.581, 4.975], [10.367, 8.522, 3.347], [8.455, 8.014, 1.353], [2.34, 9.209, 1.682], [8.956, 3.052, 2.407], [10.78, 9.723, 10.392], [8.064, 9.612, 6.952], [9.571, 5.926, 3.251], [6.485, 5.406, 2.432], [9.388, 7.032, 6.224], [2.525, 4.364, 6.44], [7.248, 1.651, 5.744], [4.002, 6.022, 8.757], [10.295, 0.681, 5.885], [1.2, 3.668, 1.302], [3.487, 7.257, 6.651], [6.014, 2.509, 3.308], [2.108, 1.008, 0.052], [5.732, 8.719, 9.061], [4.021, 3.236, 9.947], [4.631, 0.189, 0.122], [3.43, 2.778, 8.685], [5.935, 1.235, 8.438], [0.543, 6.844, 0.571], [5.149, 10.32, 4.107], [3.448, 1.522, 6.01], [8.083, 3.769, 8.17], [7.62, 10.331, 10.271], [1.958, 1.541, 6.438], [9.891, 1.928, 10.48], [1.434, 6.483, 4.475], [2.046, 9.726, 4.819], [4.148, 7.413, 3.618], [5.569, 3.905, 6.396], [8.902, 7.57, 9.271], [6.444, 5.864, 10.318]], "Si": [[10.043, 7.198, 1.97], [0.961, 9.735, 3.141], [10.259, 6.186, 9.895], [9.574, 8.3, 7.652], [1.93, 3.094, 7.632], [9.094, 1.066, 2.466], [1.046, 10.666, 6.378], [7.642, 7.946, 6.025], [5.44, 1.885, 10.251], [8.545, 0.269, 5.661], [10.102, 3.422, 0.861], [0.438, 2.072, 5.514], [6.867, 10.244, 8.469], [2.787, 7.748, 4.925], [6.454, 0.743, 4.083], [2.5, 5.847, 7.585], [4.138, 1.277, 7.828], [7.056, 3.426, 2.023], [6.756, 3.292, 4.966], [2.78, 2.764, 0.51], [1.387, 8.595, 0.136], [3.165, 10.821, 9.65], [6.775, 6.874, 1.138], [1.892, 4.724, 4.667], [7.56, 4.328, 10.021], [8.217, 1.171, 0.238], [8.505, 8.984, 3.144], [6.759, 2.56, 7.343], [6.96, 7.166, 8.967], [1.727, 5.517, 1.326], [10.494, 7.01, 4.546], [3.138, 0.146, 1.397], [9.745, 3.328, 9.143], [3.501, 0.175, 4.534], [8.95, 8.98, 10.576], [4.523, 5.616, 2.949], [0.302, 0.626, 0.271], [5.091, 5.817, 7.084], [4.113, 2.735, 2.749], [3.947, 7.951, 8.461], [1.207, 2.196, 2.8], [5.582, 8.636, 3.508], [5.855, 9.58, 10.833], [9.6, 4.148, 3.776], [7.722, 6.028, 3.724], [4.519, 5.275, 10.329], [8.25, 5.386, 6.697], [0.73, 9.442, 8.505], [3.955, 3.442, 5.676], [3.744, 7.847, 1.826]]}}, "structure_relaxed_by_dft": {"cubic_cell_side_angstrom": 10.835, "positions_angstrom": {"C": [[0.713, 5.398, 8.544], [2.951, 1.281, 2.994], [3.626, 4.186, 3.885], [7.271, 7.889, 4.171], [9.369, 4.651, 10.495], [6.956, 2.712, 0.218], [8.159, 10.792, 3.705], [3.569, 5.941, 1.204], [6.805, 6.599, 7.147], [0.512, 3.395, 4.216], [0.479, 4.038, 8.403], [0.147, 0.665, 2.269], [2.469, 8.95, 9.355], [5.57, 8.362, 1.442], [8.11, 4.586, 4.972], [10.369, 8.525, 3.346], [8.449, 8.016, 1.359], [2.341, 9.221, 1.694], [8.952, 3.045, 2.412], [10.776, 9.712, 10.385], [8.077, 9.615, 6.952], [9.577, 5.927, 3.235], [6.486, 5.402, 2.436], [9.376, 7.022, 6.225], [2.532, 4.362, 6.442], [7.247, 1.648, 5.745], [3.989, 6.036, 8.744], [10.3, 0.676, 5.867], [1.195, 3.651, 1.281], [3.486, 7.256, 6.652], [6.013, 2.51, 3.323], [2.1, 1.003, 0.016], [5.733, 8.723, 9.058], [4.082, 3.257, 9.911], [4.632, 0.187, 0.12], [3.435, 2.789, 8.705], [5.95, 1.233, 8.447], [0.551, 6.845, 0.563], [5.145, 10.324, 4.128], [3.447, 1.528, 6.012], [8.068, 3.777, 8.166], [7.626, 10.332, 10.262], [1.945, 1.549, 6.454], [9.892, 1.92, 10.472], [1.438, 6.482, 4.464], [2.043, 9.728, 4.841], [4.159, 7.417, 3.623], [5.571, 3.904, 6.414], [8.885, 7.562, 9.282], [6.428, 5.863, 10.32]], "Si": [[10.054, 7.208, 1.963], [0.963, 9.742, 3.149], [10.252, 6.19, 9.892], [9.562, 8.295, 7.659], [1.909, 3.097, 7.622], [9.095, 1.07, 2.478], [1.052, 10.66, 6.403], [7.632, 7.947, 6.023], [5.459, 1.871, 10.255], [8.545, 0.255, 5.657], [10.085, 3.411, 0.854], [0.446, 2.06, 5.471], [6.88, 10.24, 8.46], [2.796, 7.753, 4.924], [6.456, 0.751, 4.113], [2.491, 5.85, 7.584], [4.157, 1.24, 7.816], [7.066, 3.428, 2.029], [6.768, 3.298, 4.976], [2.732, 2.757, 0.455], [1.393, 8.593, 0.15], [3.174, 10.796, 9.648], [6.772, 6.876, 1.14], [1.894, 4.713, 4.66], [7.552, 4.324, 10.029], [8.228, 1.163, 0.231], [8.503, 8.973, 3.144], [6.755, 2.567, 7.351], [6.957, 7.166, 8.967], [1.723, 5.517, 1.353], [10.484, 7.009, 4.551], [3.139, 0.145, 1.397], [9.725, 3.338, 9.137], [3.497, 0.172, 4.55], [8.943, 8.973, 10.582], [4.538, 5.632, 2.956], [0.292, 0.613, 0.267], [5.083, 5.829, 7.078], [4.134, 2.719, 2.813], [3.956, 7.957, 8.464], [1.206, 2.192, 2.774], [5.592, 8.642, 3.509], [5.868, 9.582, 10.831], [9.603, 4.151, 3.766], [7.732, 6.03, 3.727], [4.497, 5.312, 10.338], [8.25, 5.391, 6.698], [0.734, 9.428, 8.513], [3.96, 3.441, 5.686], [3.751, 7.859, 1.833]]}}, "run_times": ["melt and quenches on learned NEPs in LAMMPS, and an anneal on PET-MAD-S 1.6, 6 runs (100 atoms): 2,652 to 6,250 s each on 4 vCPUs (AMD EPYC, Intel Xeon).", "r²SCAN+rVV10 relaxation in VASP, 6 runs (100 atoms): 205 to 890 s each on 16 vCPUs (AMD EPYC, Intel Xeon).", "r²SCAN response to a field in VASP, 3 runs (100 atoms): 686 to 923 s each on 16 vCPUs (AMD EPYC, Intel Xeon).", "r²SCAN+rVV10 force constants in VASP, 3 runs (100 atoms): 336 to 644 s each on 16 vCPUs (AMD EPYC, Intel Xeon).", "r²SCAN+rVV10 elastic constants in VASP, 6 runs (100 atoms): 518 to 1,117 s each on 16 vCPUs (AMD EPYC, Intel Xeon).", "HSE06 levels in VASP, 4 runs (100 atoms): 75 to 1,003 s each on 16 vCPUs (AMD EPYC, Intel Xeon).", "r²SCAN optical spectrum in VASP, 4 runs (100 atoms): 268 to 533 s each on 16 vCPUs (AMD EPYC, Intel Xeon).", "r²SCAN response to a field in VASP, with no result: 80 s on 16 vCPUs (AMD EPYC)."]}